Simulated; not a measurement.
{"formula": "BiVO2(SeO3)2", "space_group": "P2_1/c", "property": "relaxed structure and ground state", "method": {"name": "LDA", "program": "dft", "in_general": "The crystal is relaxed with density functional theory in a plane-wave PAW code, using LDA, the local density approximation, with spin. DFT starts from a learned potential's guess (PET-MAD or PET-OMat) where that lies near the starting structure, and from the starting structure too where the guess goes far. A few collinear magnetic orders are tried wherever a moment survives, and the relaxation keeps the starting symmetry unless such an order lowers it. All this is at 0 K, for perfectly ordered crystals, without zero-point energy, spin–orbit coupling, a Hubbard U or long-range dispersion forces.", "caveats": ["Spin–orbit coupling, which is left out, may narrow this gap. In our tests on 266 insulators with bismuth, pooled over methods from PBE and r²SCAN to hybrids and G₀W₀, it took 0.45 eV off the gap in the median, and up to 1.7.", "Its PAW files were made for PBE, and in tests two programs' LDA formation energies typically differed by 0.01 eV per atom, and by 0.02 in oxides."]}, "structure": {"cell": {"a": 6.662, "b": 7.036, "c": 26.585, "beta": 90.82}, "sites": [["Bi", "4e", 0.0752, 0.2371, 0.2857], ["Bi", "4e", 0.3755, 0.7358, 0.3185], ["V", "4e", 0.3635, 0.0353, 0.5544], ["V", "4e", 0.3859, 0.5173, 0.5567], ["Se", "4e", 0.033, 0.2509, 0.4259], ["Se", "4e", 0.1134, 0.236, 0.1668], ["Se", "4e", 0.2007, 0.7478, 0.9574], ["Se", "4e", 0.4498, 0.7394, 0.1789], ["O", "4e", 0.0203, 0.5892, 0.803], ["O", "4e", 0.0283, 0.5652, 0.3035], ["O", "4e", 0.0425, 0.7405, 0.1343], ["O", "4e", 0.0956, 0.5597, 0.0493], ["O", "4e", 0.1001, 0.5551, 0.5524], ["O", "4e", 0.1915, 0.7469, 0.3952], ["O", "4e", 0.3015, 0.2456, 0.0348], ["O", "4e", 0.3081, 0.23, 0.2095], ["O", "4e", 0.2967, 0.7362, 0.2301], ["O", "4e", 0.3605, 0.559, 0.471], ["O", "4e", 0.3628, 0.5548, 0.9688], ["O", "4e", 0.3771, 0.0657, 0.307], ["O", "4e", 0.377, 0.0899, 0.8044], ["O", "4e", 0.399, 0.069, 0.6142], ["O", "4e", 0.4193, 0.0498, 0.115], ["O", "4e", 0.4276, 0.7521, 0.5586]], "relaxed_in": "LDA", "starting_structure": "a measured one from the Crystallography Open Database", "before_relaxation": {"space_group": "P2_1/c", "cell": {"a": 6.782, "b": 7.176, "c": 27.047, "beta": 90.3}, "sites": [["Bi", "4e", 0.0743, 0.2338, 0.289], ["Bi", "4e", 0.3823, 0.7316, 0.3182], ["V", "4e", 0.3599, 0.0396, 0.5529], ["V", "4e", 0.387, 0.5223, 0.5569], ["Se", "4e", 0.0298, 0.249, 0.4252], ["Se", "4e", 0.1079, 0.2353, 0.1683], ["Se", "4e", 0.2087, 0.7496, 0.9566], ["Se", "4e", 0.4562, 0.7366, 0.1801], ["O", "4e", 0.0179, 0.5936, 0.8022], ["O", "4e", 0.0274, 0.5639, 0.3044], ["O", "4e", 0.0385, 0.7354, 0.1347], ["O", "4e", 0.0947, 0.5642, 0.0505], ["O", "4e", 0.1004, 0.5615, 0.5552], ["O", "4e", 0.209, 0.747, 0.3954], ["O", "4e", 0.2946, 0.2479, 0.0342], ["O", "4e", 0.3042, 0.2288, 0.2076], ["O", "4e", 0.3075, 0.7336, 0.2304], ["O", "4e", 0.3613, 0.5626, 0.4719], ["O", "4e", 0.3646, 0.5622, 0.9705], ["O", "4e", 0.3732, 0.0655, 0.3074], ["O", "4e", 0.3741, 0.0946, 0.8054], ["O", "4e", 0.3984, 0.0696, 0.612], ["O", "4e", 0.4186, 0.0487, 0.114], ["O", "4e", 0.4385, 0.7485, 0.5601]]}}, "values": {"volume_Å3_per_atom": 12.98, "density_g_per_cm3": 5.82, "formation_energy_eV_per_atom": -1.613, "band_gap_eV": 1.93, "least_direct_gap_eV": 2.14, "magnetic_order": "none"}, "measured": ["The calculation began from the structure of COD 4315916 (Li et al., Inorganic Chemistry, 2010, doi:10.1021/ic100462r)."], "notes_on_the_results": {"notes": ["Relaxed BiVO₂(SeO₃)₂: space group P2_1/c, 96 atoms in the primitive cell, 12.98 Å³ per atom, 5.82 g/cm³", "Neighbours: Bi1 and Bi2 have 9 O at 2.25 to 2.74 Å. V1 and V2 have 6 O (2 at 1.62 to 1.68, 3 at 1.91 to 2.04 and 1 at 2.30 to 2.36 Å, the nearest two 102 to 104° apart) [VO₆ octahedron, uneven bonds, angles 73 to 104°]. Se1, Se2, Se3 and Se4 have 3 O at 1.66 to 1.76 Å [SeO₃ trigonal pyramid]. O1 has 1 Se at 1.72 Å and 3 Bi (1 at 2.37, 1 at 2.69 and 1 at 2.72 Å). O2 has 1 Se at 1.73 Å and 3 Bi (1 at 2.38, 1 at 2.63 and 1 at 2.74 Å). O3 and O6 have 1 Se at 1.66 to 1.67 Å and 1 Bi at 2.28 to 2.39 Å (Se–O–Bi 142 to 147°). O4 and O5 have 1 Se at 1.73 Å and 1 V at 1.91 to 1.92 Å (Se–O–V 127 to 135°). O7 and O16 have 2 V (1 at 1.68 and 1 at 2.02 to 2.04 Å) (133 to 158° apart). O8 has 1 Se at 1.71 Å and 2 Bi at 2.25 and 2.57 Å. O9, O12 and O13 have 1 Se at 1.71 to 1.72 Å and 2 Bi at 2.32 to 2.51 Å. O10 and O11 have 1 Se at 1.76 Å and 2 V (1 at 1.93 to 1.94 and 1 at 2.30 to 2.36 Å). O14 and O15 have 1 V at 1.62 to 1.63 Å and 1 Bi at 2.58 to 2.69 Å (V–O–Bi 143 to 150°). The shortest V–V distance is 3.39 Å.", "DFT ends in this structure both from the starting structure and from a learned potential's guess.", "Formation energy: −1.613 eV per atom, from rhombohedral Bi (space group R-3m), bcc V (space group Im-3m), trigonal Se (space group P3_121) and O₂ molecules.", "Magnetism: no moments survive from a start with parallel spins.", "Band gap (LDA): 1.93 eV, indirect, from the zone-boundary point k = (0.5, 0.5, 0) to Γ. The least direct gap is 2.14 eV, at a point near k = (0, 0.27, 0). Spin–orbit coupling, which is left out, may narrow this gap. In our tests on 266 insulators with bismuth, pooled over methods from PBE and r²SCAN to hybrids and G₀W₀, it took 0.45 eV off the gap in the median, and up to 1.7. Here k is in the reciprocal axes of the conventional cell."]}, "run_times": {"this_calculation": ["The learned potential PET-OMat, first guess at the structure, which DFT may not use (96 atoms): 28 s on 4 vCPUs (Intel Xeon).", "LDA single point, 3 runs (96 atoms): from 40 s to 41 s (both of those: 12 k-points, spin-polarised) on 16 vCPUs, summing to 2.0 min.", "LDA relaxation, 2 runs (96 atoms): 43 s (9 k-points, 8 steps) and 66 s (12 k-points, 10 steps) on 16 vCPUs (AMD EPYC).", "LDA single point with band energies, 3 runs (96 atoms, 12 k-points): from 27 s (bands at 9 k-points) to 68 s (bands at 37 k-points) on 16 vCPUs (AMD EPYC), summing to 2.6 min.", "Together these used 1.8 vCPU-hours."]}}